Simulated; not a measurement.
{"formula": "GaAlAs2", "space_group": "R3m", "property": "Seebeck coefficient against doping and temperature", "of": {"carriers": "holes"}, "method": {"name": "Boltzmann equation at a constant relaxation time, on HSE06's bands with spin–orbit coupling, as our own script fitted them to its levels and r²SCAN's", "program": "The DFT code and BoltzTraP2 26.3.1"}, "notes": ["BoltzTraP2 interpolated the bands from 283 k-points that symmetry leaves distinct, and misses further points near the edges by about 1 meV.", "Each mass is that of one parabolic band with as many holes and the same conductivity or Seebeck coefficient.", "The values without an axis are for grains of all orientations side by side.", "While one sign of carrier conducts, the coefficient depends on how the relaxation time changes with energy, and not on its length. The second set of values has scattering in proportion to the density of states, which in doped crystals missed measurements by more, nearly always falling short, and sometimes had the wrong sign.", "Doping only moves the Fermi level in the static crystal's bands, which is crude at 10²¹ per cm³. Phonon drag and polarons are left out, and whether the crystal can be so doped or so heated isn't calculated.", "The remaining notes are on the crystal's structure and ground state.", "The gap in r²SCAN is typically 20 to 30% too narrow, by our tests."], "caution": "Some of these results are doubtful; see the notes after them.", "structure": {"cell": {"a": 4.012, "c": 19.652}, "sites": [["Ga", "3a", 0, 0, 0], ["Al", "3a", 0, 0, 0.4995], ["As", "3a", 0, 0, 0.125], ["As", "3a", 0, 0, 0.6247]], "relaxed_in": "r²SCAN", "starting_structure": "a calculated one from the Materials Project"}, "values": {"net_doping_per_cm3": [1e+18, 1e+19, 1e+20, 1e+21], "seebeck_coefficient_microvolt_per_K": {"300 K": [455, 264, 111, 42], "600 K": [570, 374, 196, 81], "900 K": [643, 446, 258, 114]}, "seebeck_coefficient_with_scattering_by_density_of_states_microvolt_per_K": {"300 K": [368, 189, 60, 20], "600 K": [485, 291, 123, 40], "900 K": [554, 357, 175, 61]}, "seebeck_coefficient_by_axis_microvolt_per_K": {"a": {"300 K": [450, 260, 109, 42], "600 K": [567, 372, 194, 80], "900 K": [641, 444, 256, 113]}, "c": {"300 K": [470, 275, 114, 43], "600 K": [578, 382, 201, 81], "900 K": [649, 451, 262, 114]}}, "conductivity_over_relaxation_time_1e18_per_ohm_m_s": {"300 K": [0.06, 0.59, 5.5, 48], "600 K": [0.055, 0.54, 5.2, 48], "900 K": [0.052, 0.52, 5.1, 47]}, "conductivity_over_relaxation_time_by_axis_1e18_per_ohm_m_s": {"a": {"300 K": [0.066, 0.64, 5.8, 49], "600 K": [0.058, 0.58, 5.5, 49], "900 K": [0.054, 0.54, 5.3, 49]}, "c": {"300 K": [0.048, 0.49, 4.9, 45], "600 K": [0.048, 0.48, 4.7, 45], "900 K": [0.047, 0.47, 4.6, 44]}}, "undoped_seebeck_coefficient_microvolt_per_K": {"900 K": -499}, "undoped_seebeck_coefficient_with_scattering_by_density_of_states_microvolt_per_K": {"900 K": -881}, "undoped_seebeck_coefficient_by_axis_microvolt_per_K": {"a": {"900 K": -529}, "c": {"900 K": -412}}, "undoped_conductivity_over_relaxation_time_1e18_per_ohm_m_s": {"900 K": 0.00019}, "undoped_conductivity_over_relaxation_time_by_axis_1e18_per_ohm_m_s": {"a": {"900 K": 0.00022}, "c": {"900 K": 0.00015}}, "undoped_carriers_of_each_sign_per_cm3": {"900 K": 950000000000000.0}, "fermi_level_below_the_valence_band_top_eV": {"300 K": [-0.06, 0.0, 0.1, 0.34], "600 K": [-0.2, -0.07, 0.07, 0.33], "900 K": [-0.36, -0.18, 0.02, 0.32]}, "conductivity_mass_in_electron_masses": {"300 K": [0.47, 0.48, 0.51, 0.59], "600 K": [0.52, 0.52, 0.54, 0.59], "900 K": [0.54, 0.55, 0.56, 0.6]}, "seebeck_mass_in_electron_masses": {"300 K": [0.74, 0.76, 0.88, 1.4], "600 K": [0.91, 0.92, 1.0, 1.4], "900 K": [1.1, 1.1, 1.1, 1.4]}, "highest_power_factor_over_relaxation_time_1e10_W_per_m_K2_s": {"300 K": 8.5, "600 K": 31, "900 K": 61}, "doping_at_that_power_factor_per_cm3": {"300 K": 1e+21, "600 K": 1e+21, "900 K": 1e+21}, "seebeck_coefficient_at_that_power_factor_microvolt_per_K": {"300 K": 42, "600 K": 81, "900 K": 114}, "with_a_coefficient_of_at_least_100_microvolt_per_K": {"highest_power_factor_over_relaxation_time_1e10_W_per_m_K2_s": {"300 K": 6.8, "600 K": 29}, "doping_at_that_power_factor_per_cm3": {"300 K": 1e+20, "600 K": 6e+20}, "seebeck_coefficient_at_that_power_factor_microvolt_per_K": {"300 K": 100, "600 K": 101}}, "gap_of_these_bands_eV": 1.61}, "ground_state": {"method": "r²SCAN", "program": "dft", "energy_above_hull_meV_per_atom": 3, "magnetic_order": "none"}, "notes_on_the_results": {"notes": ["The bands are r²SCAN's, corrected by a fit to HSE06's own levels at 57 k-points. Near the edges the fit misses a point that is left out of it by about 2 meV, on average.", "The bands have a gap of 1.61 eV, against a gap of 1.24 eV in r²SCAN with spin–orbit coupling.", "Within 0.3 eV of their top, the valence bands have maxima at Γ (one valley) and at Γ (one valley, 0.02 eV lower).", "The undoped values hang on the gap, and the coefficient above all on the assumption that electrons and holes have the same relaxation time. At 900 K they hold only for a perfect crystal, since a real one's defects can outnumber so few carriers. At 900 K the coefficient can be tens of μV/K off, since the sums count no state over 18 kT from the Fermi level. At 300 and 600 K the gap is too wide for the sums to give them.", "The highest power factor is sought among the dopings of 10¹⁷ to 10²¹ per cm³ that give the coefficient the carriers' own sign, and leave the Fermi level within 0.5 eV of the gap. At 300, 600 and 900 K it is still rising at one of those limits. At 300 and 600 K its coefficient is under 100 μV/K in size, so the carriers' own conduction of heat would leave a poor thermoelectric."], "on_the_method": {"known_error": "In our only tests with gaps over 1 eV in r²SCAN, on three oxides and TiCoSb, whose gaps reach 2.2 eV, it fell short of all 14 measured coefficients, typically by a third."}}, "run_times": {"this_property": ["r²SCAN+SOC single point with band energies, 6 runs (4 atoms, 108 k-points): from 9 s (bands at 6 k-points) to 19 s (bands at 82 k-points) on 4 vCPUs (AMD EPYC), summing to 78 s.", "r²SCAN+SOC single point with band energies (4 atoms, 108 k-points, bands at 138 k-points): 10 s on 16 vCPUs (AMD EPYC).", "Gaussian-process model of a hybrid's correction to the bands, 3 runs: 2 s each on 4 vCPUs (AMD EPYC), summing to 6 s.", "HSE06+SOC single point with band energies, 2 runs (4 atoms, 108 k-points, light settings): 63 s (bands at 23 k-points) and 67 s (bands at 18 k-points) on 16 vCPUs (AMD EPYC).", "BoltzTraP2, band interpolation and Boltzmann transport (4 atoms, 14 bands, 283 irreducible k-points): 34 s on 4 vCPUs (AMD EPYC).", "BoltzTraP2, band interpolation and search for valleys (4 atoms, 14 bands, 283 irreducible k-points): 30 s on 4 vCPUs (AMD EPYC).", "Together these used 47 vCPU-minutes."]}}